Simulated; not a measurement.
{"material": "Cu(111) on VSi₂(0001) (C40 structure)", "family": "metal films on silicides and a germanide", "design": {"metal": "Cu(111)", "substrate": "VSi2(0001)"}, "interface": "Cu(111) on VSi₂(0001) (C40 structure)", "metal_structure": "fcc", "model": "A clean film on a clean face, at 0 K. It is strained to a common cell with at least six of its atoms to a layer, and never to a smaller one or a multiple of that, even where the two lattices match, so it usually meets the face at many different sites. The work of adhesion is the work to part them, or twice the metal's surface energy if that is less. The contact angle follows from it by the Young–Dupré equation.", "method": "r²SCAN+rVV10 with PAW at 450 eV, in the DFT code. The learned potential PET-MAD searched for the face's reconstruction and the film's placing, and DFT relaxed the lowest that it found, with the ceramic's lower half held and the film's outer layers rigid. There is no dipole correction. Each material's crystal and surface energy, and an insulator's band edges, were calculated once beforehand, and aren't among this design's timed runs.", "check_against_measurements": {"summary": "No measurement of wetting was found for these crystals, so the values are unchecked. On insulating oxides and halides, the same method's changes were 0.73 J/m² off, against 0.84 for predicting none.", "properties": {}}, "work_of_adhesion_J_per_m2": 3.17, "work_to_part_J_per_m2": 3.17, "work_to_part_before_sides_relax_J_per_m2": 3.38, "work_to_part_by_PET_MAD_J_per_m2": 2.88, "given_back_as_sides_relax_J_per_m2": {"film": 0.14, "ceramic": 0.07}, "contact_angle_degrees": 45, "metal_surface_energy_J_per_m2": 1.85, "ceramic_surface_energy_mean_of_both_faces_J_per_m2": 2.53, "first_layer_above_highest_ceramic_atom_angstrom": 2.03, "first_layer_to_nearest_ceramic_atom": {"Cu–V": {"least_angstrom": 2.39, "mean_angstrom": 2.78, "film_atoms": 13, "film_atoms_near_the_least": 7, "near_means_within_angstrom": 0.35}, "Cu–Si": {"least_angstrom": 2.3, "mean_angstrom": 2.49, "film_atoms": 13, "film_atoms_near_the_least": 12, "near_means_within_angstrom": 0.35}}, "in_the_top_angstrom_of_a_cell_of_the_bare_face": "2 Si and 1 V", "area_angstrom2": 70.8, "film_principal_strains": [-0.0038, -0.0038], "angle_as_laid_between_film_shortest_in_plane_bond_and_face_shortest_repeat_degrees": 13.9, "k_mesh": [3, 3, 1], "crystals": ["VSi₂ is indexed in P6422, with a = 4.522 Å, c = 6.320 Å, as DFT relaxed it. It started from the Crystallography Open Database's entry 1532198, which PET-MAD relaxed first."], "structure_relaxed_by_PET_MAD": {"cell_angstrom": [[-4.522, 7.832, 0.0], [-9.044, 0.0, 0.0], [0.0, 0.0, 29.972]], "elements": ["V", "V", "V", "V", "Si", "Si", "Si", "Si", "Si", "Si", "Si", "Si", "V", "V", "V", "V", "Si", "Si", "Si", "Si", "Si", "Si", "Si", "Si", "V", "V", "V", "V", "Si", "Si", "Si", "Si", "Si", "Si", "Si", "Si", "V", "V", "V", "V", "Si", "Si", "Si", "Si", "Si", "Si", "Si", "Si", "V", "V", "V", "V", "Si", "Si", "Si", "Si", "Si", "Si", "Si", "Si", "V", "V", "V", "V", "Si", "Si", "Si", "Si", "Si", "Si", "Si", "Si", "Cu", "Cu", "Cu", "Cu", "Cu", "Cu", "Cu", "Cu", "Cu", "Cu", "Cu", "Cu", "Cu", "Cu", "Cu", "Cu", "Cu", "Cu", "Cu", "Cu", "Cu", "Cu", "Cu", "Cu", "Cu", "Cu", "Cu", "Cu", "Cu", "Cu", "Cu", "Cu", "Cu", "Cu", "Cu", "Cu", "Cu", "Cu", "Cu", "Cu", "Cu", "Cu", "Cu", "Cu", "Cu", "Cu", "Cu", "Cu", "Cu", "Cu", "Cu", "Cu"], "positions_angstrom": [[-2.259, 0.001, 5.642], [-6.781, 0.001, 5.642], [-4.52, 3.917, 5.642], [-9.042, 3.917, 5.642], [-4.539, 1.33, 5.501], [-9.061, 1.33, 5.501], [-6.8, 5.246, 5.501], [-11.322, 5.246, 5.501], [-2.239, 2.589, 5.5], [-6.761, 2.589, 5.5], [-4.5, 6.505, 5.5], [-9.022, 6.505, 5.5], [-10.173, 1.959, 7.688], [-5.651, 1.959, 7.688], [-12.434, 5.875, 7.688], [-7.912, 5.875, 7.688], [-3.354, 3.278, 7.658], [-7.876, 3.278, 7.658], [-5.615, 7.194, 7.658], [-10.137, 7.194, 7.658], [-3.426, 0.638, 7.658], [-7.948, 0.638, 7.658], [-5.687, 4.555, 7.658], [-10.209, 4.555, 7.658], [-3.392, 1.958, 9.778], [-7.914, 1.958, 9.778], [-5.652, 5.874, 9.778], [-10.174, 5.874, 9.778], [-1.105, 0.638, 9.778], [-5.627, 0.638, 9.778], [-3.366, 4.554, 9.778], [-7.888, 4.554, 9.778], [-5.678, 3.278, 9.778], [-10.2, 3.278, 9.778], [-7.939, 7.194, 9.778], [-12.461, 7.194, 9.778], [-2.262, -0.004, 11.886], [-6.784, -0.002, 11.883], [-4.521, 3.916, 11.886], [-9.043, 3.914, 11.882], [-4.518, 1.274, 11.881], [-9.045, 1.278, 11.878], [-6.777, 5.186, 11.878], [-11.297, 5.19, 11.882], [-2.26, 2.637, 11.882], [-6.776, 2.633, 11.877], [-4.524, 6.558, 11.88], [-9.048, 6.554, 11.882], [-10.176, 1.953, 13.984], [-5.643, 1.958, 13.983], [-12.433, 5.884, 13.967], [-7.913, 5.86, 13.964], [-3.357, 3.289, 13.984], [-7.877, 3.268, 13.965], [-5.624, 7.182, 14.005], [-10.153, 7.2, 13.998], [-3.422, 0.624, 13.984], [-7.945, 0.642, 13.971], [-5.677, 4.567, 14.0], [-10.192, 4.541, 13.999], [-3.384, 1.957, 16.017], [-7.901, 1.957, 16.015], [-5.655, 5.874, 16.111], [-10.172, 5.866, 16.021], [-1.23, 0.649, 16.11], [-5.65, 0.654, 16.187], [-3.302, 4.615, 16.095], [-7.884, 4.489, 16.091], [-5.537, 3.274, 16.1], [-10.153, 3.253, 16.195], [-8.001, 7.126, 16.095], [-12.451, 7.255, 16.107], [-13.317, 10.669, 18.275], [-15.024, 12.438, 18.286], [-12.21, 6.284, 18.215], [-17.598, 11.765, 18.186], [-13.806, 8.171, 18.191], [-14.658, 5.825, 18.52], [-10.997, 11.316, 18.212], [-15.679, 10.069, 18.264], [-16.249, 7.726, 18.176], [-8.071, 5.389, 18.234], [-18.166, 9.428, 18.268], [-9.782, 7.069, 18.272], [-11.496, 8.837, 18.254], [-12.246, 11.688, 20.337], [-9.466, 5.636, 20.342], [-11.184, 7.439, 20.324], [-11.909, 5.005, 20.343], [-12.915, 9.261, 20.326], [-13.577, 6.86, 20.387], [-18.847, 12.21, 20.39], [-14.668, 11.057, 20.364], [-15.327, 8.641, 20.327], [-16.088, 6.268, 20.391], [-17.091, 10.441, 20.324], [-8.74, 8.047, 20.328], [-10.495, 9.851, 20.336], [-6.664, 4.834, 22.416], [-8.404, 6.642, 22.416], [-10.143, 8.449, 22.416], [-10.838, 6.039, 22.416], [-11.882, 10.256, 22.416], [-12.578, 7.846, 22.416], [-13.273, 5.437, 22.416], [-13.621, 12.064, 22.416], [-14.317, 9.654, 22.416], [-15.013, 7.244, 22.416], [-16.056, 11.461, 22.416], [-16.752, 9.051, 22.416], [-18.491, 10.859, 22.416], [-13.273, 10.658, 24.472], [-15.013, 12.466, 24.472], [-12.23, 6.441, 24.472], [-17.448, 11.863, 24.472], [-13.969, 8.248, 24.472], [-14.665, 5.838, 24.472], [-10.838, 11.261, 24.472], [-15.708, 10.056, 24.472], [-16.404, 7.646, 24.472], [-8.056, 5.236, 24.472], [-18.143, 9.453, 24.472], [-9.795, 7.043, 24.472], [-11.534, 8.851, 24.472]]}, "structure_relaxed_by_DFT": {"cell_angstrom": [[-4.522, 7.832, 0.0], [-9.044, 0.0, 0.0], [0.0, 0.0, 29.972]], "elements": ["V", "V", "V", "V", "Si", "Si", "Si", "Si", "Si", "Si", "Si", "Si", "V", "V", "V", "V", "Si", "Si", "Si", "Si", "Si", "Si", "Si", "Si", "V", "V", "V", "V", "Si", "Si", "Si", "Si", "Si", "Si", "Si", "Si", "V", "V", "V", "V", "Si", "Si", "Si", "Si", "Si", "Si", "Si", "Si", "V", "V", "V", "V", "Si", "Si", "Si", "Si", "Si", "Si", "Si", "Si", "V", "V", "V", "V", "Si", "Si", "Si", "Si", "Si", "Si", "Si", "Si", "Cu", "Cu", "Cu", "Cu", "Cu", "Cu", "Cu", "Cu", "Cu", "Cu", "Cu", "Cu", "Cu", "Cu", "Cu", "Cu", "Cu", "Cu", "Cu", "Cu", "Cu", "Cu", "Cu", "Cu", "Cu", "Cu", "Cu", "Cu", "Cu", "Cu", "Cu", "Cu", "Cu", "Cu", "Cu", "Cu", "Cu", "Cu", "Cu", "Cu", "Cu", "Cu", "Cu", "Cu", "Cu", "Cu", "Cu", "Cu", "Cu", "Cu", "Cu", "Cu"], "positions_angstrom": [[-2.259, 0.001, 5.642], [-6.781, 0.001, 5.642], [-4.52, 3.917, 5.642], [-9.042, 3.917, 5.642], [-4.539, 1.33, 5.501], [-9.061, 1.33, 5.501], [-6.8, 5.246, 5.501], [-11.322, 5.246, 5.501], [-2.239, 2.589, 5.5], [-6.761, 2.589, 5.5], [-4.5, 6.505, 5.5], [-9.022, 6.505, 5.5], [-10.173, 1.959, 7.688], [-5.651, 1.959, 7.688], [-12.434, 5.875, 7.688], [-7.912, 5.875, 7.688], [-3.354, 3.278, 7.658], [-7.876, 3.278, 7.658], [-5.615, 7.194, 7.658], [-10.137, 7.194, 7.658], [-3.426, 0.638, 7.658], [-7.948, 0.638, 7.658], [-5.687, 4.555, 7.658], [-10.209, 4.555, 7.658], [-3.392, 1.958, 9.778], [-7.914, 1.958, 9.778], [-5.652, 5.874, 9.778], [-10.174, 5.874, 9.778], [-1.105, 0.638, 9.778], [-5.627, 0.638, 9.778], [-3.366, 4.554, 9.778], [-7.888, 4.554, 9.778], [-5.678, 3.278, 9.778], [-10.2, 3.278, 9.778], [-7.939, 7.194, 9.778], [-12.461, 7.194, 9.778], [-2.258, -0.004, 11.891], [-6.784, -0.003, 11.887], [-4.52, 3.914, 11.89], [-9.039, 3.913, 11.886], [-4.516, 1.276, 11.89], [-9.043, 1.279, 11.887], [-6.772, 5.186, 11.89], [-11.297, 5.191, 11.892], [-2.261, 2.634, 11.89], [-6.779, 2.631, 11.886], [-4.529, 6.557, 11.892], [-9.048, 6.551, 11.891], [-10.178, 1.949, 14.005], [-5.643, 1.957, 14.002], [-12.431, 5.884, 13.988], [-7.914, 5.855, 13.986], [-3.354, 3.294, 13.993], [-7.872, 3.274, 13.98], [-5.628, 7.182, 14.03], [-10.153, 7.2, 14.006], [-3.424, 0.612, 13.995], [-7.951, 0.63, 13.985], [-5.672, 4.56, 14.026], [-10.191, 4.537, 14.005], [-3.385, 1.953, 16.027], [-7.9, 1.952, 16.011], [-5.652, 5.87, 16.146], [-10.17, 5.864, 16.033], [-1.259, 0.668, 16.139], [-5.638, 0.658, 16.213], [-3.276, 4.627, 16.123], [-7.903, 4.466, 16.132], [-5.508, 3.247, 16.126], [-10.162, 3.247, 16.223], [-8.022, 7.105, 16.122], [-12.426, 7.268, 16.139], [-13.324, 10.672, 18.264], [-15.041, 12.442, 18.292], [-12.212, 6.289, 18.224], [-17.617, 11.789, 18.186], [-13.808, 8.172, 18.175], [-14.669, 5.839, 18.54], [-11.012, 11.329, 18.185], [-15.687, 10.063, 18.268], [-16.246, 7.726, 18.174], [-8.077, 5.397, 18.242], [-18.182, 9.464, 18.268], [-9.759, 7.08, 18.27], [-11.505, 8.834, 18.246], [-12.253, 11.7, 20.319], [-9.48, 5.644, 20.329], [-11.189, 7.446, 20.313], [-11.92, 5.004, 20.337], [-12.915, 9.27, 20.305], [-13.58, 6.871, 20.38], [-18.854, 12.213, 20.38], [-14.67, 11.064, 20.357], [-15.326, 8.643, 20.32], [-16.099, 6.276, 20.39], [-17.095, 10.445, 20.306], [-8.744, 8.058, 20.314], [-10.504, 9.862, 20.327], [-6.668, 4.835, 22.4], [-8.407, 6.642, 22.4], [-10.146, 8.45, 22.4], [-10.842, 6.04, 22.4], [-11.885, 10.257, 22.4], [-12.581, 7.847, 22.4], [-13.276, 5.438, 22.4], [-13.624, 12.065, 22.4], [-14.32, 9.655, 22.4], [-15.016, 7.245, 22.4], [-16.059, 11.462, 22.4], [-16.755, 9.052, 22.4], [-18.494, 10.86, 22.4], [-13.276, 10.659, 24.455], [-15.016, 12.466, 24.455], [-12.233, 6.442, 24.455], [-17.451, 11.864, 24.455], [-13.972, 8.249, 24.455], [-14.668, 5.839, 24.455], [-10.842, 11.262, 24.455], [-15.711, 10.056, 24.455], [-16.407, 7.647, 24.455], [-8.059, 5.237, 24.455], [-18.146, 9.454, 24.455], [-9.798, 7.044, 24.455], [-11.537, 8.852, 24.455]]}, "run_times": ["search of a film's placings with PET-MAD (124 atoms): 65 s on 16 vCPUs (AMD EPYC).", "r²SCAN+rVV10 relaxation of a slab, 5 runs (52 to 124 atoms): 30 to 379 s each on 16 vCPUs (AMD EPYC, Intel Xeon)."]}